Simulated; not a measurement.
{"formula": "Ta2NbSi6", "space_group": "C222", "property": "optical response and colour of a metal", "method": {"name": "r²SCAN", "program": "dft", "known_error": "In our tests on 21 metals, its reflectance near 633 nm missed the measured one by 4 percentage points in the median, but by 19 to 28 in copper, TiN and AuAl₂, and in an earlier test by 38 in VN."}, "notes": ["The spectrum is that of independent particles, without local fields or spin–orbit coupling. The free electrons' damping isn't calculated, but taken as 0.1 eV. The transitions between bands are smeared by 0.1 eV, and their lifetimes, which would smooth peaks and dips, are left out.", "A reflectance is a flat surface's at normal incidence, and the colour is that of its mirror reflection in daylight. They and ε are means over polarisations. The film is free-standing and has that mean ε, and the sunlight is AM1.5G. The sphere is far smaller than the wavelength, and a value for a range is a mean over photon energy.", "The lowest plasmon is taken as the first energy at which ε₁ rises through zero with an ε₂ under 2, or under 5 if that zero is sharp. The strongest peak of energy loss can lie far higher. Over 8 eV ε₁ often grazes zero, so the plasmon can be many eV wide, and another zero could have counted. Its energy hasn't been tested against measurement."], "structure": {"cell": {"a": 4.782, "b": 8.284, "c": 6.568}, "sites": [["Ta", "4k", 0.25, 0.25, 0.6655], ["Nb", "2a", 0, 0, 0], ["Si", "4g", 0, 0.3414, 0], ["Si", "8l", 0.238, 0.4212, 0.333]], "relaxed_in": "r²SCAN", "starting_structure": "a calculated one from the Alexandria database"}, "values": {"unscreened_plasma_energy_of_free_electrons_eV": 3.57, "least_unscreened_plasma_energy_over_polarisations_eV": 3.15, "polarisation_of_plasmon_and_onset": "along c", "lowest_plasmon_eV": 21.0, "interband_onset_eV": null, "reflectance_percent": {"450 nm": 53, "550 nm": 51, "633 nm": 47, "650 nm": 46}, "permittivity_at_633_nm": {"ε1": 20, "ε2": 15}, "interband_ε2": {"0.5 eV": 40, "0.75 eV": 12, "1 eV": 9.5, "1.25 eV": 13, "1.5 eV": 18, "2 eV": 15, "3 eV": 23, "5 eV": 20}, "colour_CIELAB": {"L*": 76, "a*": -3, "b*": -3, "C*": 4}, "sunlight_absorbed_by_an_opaque_piece_percent": 50, "daylight_through_a_10_nm_film_percent": 18, "width_of_hyperbolic_range_eV": 0.0, "absorption_of_a_small_sphere_in_water_um2_per_um3": {"400 to 700 nm": 6.7, "700 to 1350 nm": 3.3}, "mean_interband_ε2_from_800_to_2500_nm": 15}, "ground_state": {"method": "r²SCAN", "program": "dft", "energy_above_hull_meV_per_atom": 0, "magnetic_order": "none"}, "notes_on_the_results": {"notes": ["The free electrons' plasma energy is 3.57 eV (3.3 along a, 3.2 along b and 4.2 along c). The plasmon is given for light polarised along c, where the crystal conducts best. That polarisation's ε₁ first rises through zero at 0.84 eV, but with an ε₂ of 12 that is too damped to count as a plasmon. The lowest zero that is sharp, or has little loss, is the plasmon at 21.00 eV.", "Up to 8 eV, the mean ε₂ of the transitions between bands has a local peak of 27 at 2.6 eV. For light polarised along c, the ε₂ of the transitions between bands is already over 1 at 0.3 eV, the lowest energy that is looked at, so no onset is given. A clear window, in which it stays under 1 just above the plasmon, is looked for only where the plasmon lies under 5 eV.", "At 633 nm, depending on the polarisation, it reflects 48% along a, 48% along b and 45% along c, a contrast of 3 points.", "Between 0.5 and 5 eV, a small sphere of it in water absorbs with its most prominent peak at 0.81 eV, where its cross-section for each volume is 6.3 μm² per μm³ and ε is −2.2 + 13i for the polarisation that absorbs most. By 5 eV that cross-section has risen further, to 25. The sphere's plasmon needs ε₁ near −3.5 and a small ε₂.", "From 5.14 eV to 5.35 eV, ε₁ is negative for one polarisation and positive for another. But to count as hyperbolic it has to be larger in size than ε₂ in both, and no such range is 0.05 eV wide. Within that stretch it comes nearest at 5.21 eV, where ε is 1.3 + 20i along a, 1.2 + 20i along b and −1.5 + 24i along c."]}, "run_times": {"this_property": ["r²SCAN single point with independent-particle optics (9 atoms, 480 k-points, 56 empty bands): 21 min on 4 vCPUs (AMD EPYC)."]}}